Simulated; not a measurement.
{"formula": "Sb2S3", "space_group": "P-1", "property": "point defect", "of": {"defect": "S on Sb's site", "site": ["Sb", "2i", 0.0624, 0.1378, 0.1507]}, "method": {"name": "DD-RSH-CAM supercell at one k-point, with the atoms held where r²SCAN+rVV10 left them after a search in PBEsol, and corrected for its size", "program": "VASP 6.6.1, with our DFT code for the band gap and the permittivities, and pydefect 0.10.1 for the correction"}, "notes": ["Charges from +1 to −1 were calculated, in a supercell of 60 atoms whose images lie 10.9 Å apart. There, at one mean-value k-point, away from Γ, VASP relaxed 13 defect structures with PBEsol, and then, with r²SCAN+rVV10, the best at each charge that the defect held. A relaxation stops, often at its first step in the second functional, once it is predicted to gain under 4 meV more in the first or 8 meV in the second, and that gain is counted. One that runs out of steps may have up to 50 meV left. The size correction (after Kumagai and Oba) uses a static permittivity of 8.0 to 12.2 by axis. Of three sites it is on the one that is lowest at a charge of +1, by 0.06 and 0.10 eV in PBEsol. Its other charges were started only there, and on another site its levels may differ. Of the four sites that Sb has, only three were calculated.", "VASP then ran DD-RSH-CAM on four of the defect's structures and on the perfect cell, with the atoms held. Those are the states that were stable in r²SCAN or might become so, and the hybrid hasn't tested any other charge. The valence-band top is the perfect cell's highest level, moved by r²SCAN's step from its k-point to the true top, and the gap of 2.7 eV is DD-RSH-CAM's by our DFT code. These values leave out spin–orbit coupling, which narrows the ground state's gap by 0.03 eV. DD-RSH-CAM's share of exact exchange falls from 100% at short range to 14% at long range, which is the inverse of the crystal's electronic permittivity, and is half way between at 0.4 Å.", "Only the nearest neighbours are listed, so longer bonds may be left out.", "The remaining notes are on the crystal's structure and ground state.", "The gap in r²SCAN+rVV10 is typically 20 to 30% too narrow, by our tests."], "caution": "Some of these results are doubtful; see the notes after them.", "values": {"host_band_gap_eV": 2.73, "stable_charges": [1, -1], "transition_levels": [{"charges": "+1/-1", "above_valence_band_eV": 1.37, "below_conduction_band_eV": 1.36}]}, "structure": {"cell": {"a": 6.211, "b": 8.804, "c": 10.501, "alpha": 100.19, "beta": 97.85, "gamma": 89.09}, "sites": [["Sb", "2i", 0.0624, 0.1378, 0.1507], ["Sb", "2i", 0.1632, 0.8184, 0.3454], ["Sb", "2i", 0.42, 0.6965, 0.6632], ["Sb", "2i", 0.3882, 0.3664, 0.8343], ["S", "2i", 0.0593, 0.0904, 0.3766], ["S", "2i", 0.0383, 0.27, 0.8752], ["S", "2i", 0.2321, 0.394, 0.2366], ["S", "2i", 0.2777, 0.4308, 0.6141], ["S", "2i", 0.3106, 0.7678, 0.8841], ["S", "2i", 0.4879, 0.892, 0.2608]], "relaxed_in": "r²SCAN+rVV10", "starting_structure": "a guess, made by putting other elements into another crystal's structure, and relaxing or resizing it with learned potentials"}, "ground_state": {"method": "r²SCAN+rVV10", "program": "our DFT code", "energy_above_hull_meV_per_atom": 39, "magnetic_order": "none"}, "notes_on_the_results": {"notes": ["As the Fermi level rises through the gap, the defect's charge goes from +1 to −1. (+1/−1) lies 1.37 eV above the valence-band top and 1.36 eV below the conduction-band bottom. It takes more than one electron at once (negative U), and there the charge 0 lies 0.13 eV higher.", "Counting from the valence-band top, the study from r²SCAN+rVV10's energies, in HSE06's gap of 2.4 eV, has (+1/−1) at 1.14 eV. That puts (+1/−1) 1.30 eV below HSE06's conduction-band bottom.", "At a charge of +1, it has 3 S at 2.04 to 2.10 Å, where Sb had 3 S at 2.45 to 2.48 Å, and lies 0.5 Å off the site. At a charge of −1, it has 2 S at 2.04 to 2.09 Å, where Sb had 3 S at 2.45 to 2.48 Å (of which 1 S is now 3.30 Å away), and lies 0.4 Å off the site, and one S atom has moved 0.9 Å away from the defect's site.", "At a charge of +1, DD-RSH-CAM leaves a force of 0.7 eV/Å, net of any in the perfect cell, on an atom, so that state might gain up to some tenths of an eV by relaxing.", "The remaining notes are on the crystal's structure and ground state.", "The crystal lies 39 meV per atom above another structure of this formula, one from the Materials Project in space group Pnma, whose strongest bonds, judged by their lengths, form chains."], "on_the_method": {"known_error": "This sort of defect wasn't checked systematically, but donors' levels deeper than 0.1 eV were 0.4 eV from measured ones on average, and anion vacancies' 0.2 eV."}}, "run_times": {"this_property": ["Our DFT code, r²SCAN DFPT permittivity and Born charges with their ground state (20 atoms, 36 k-points, further k-points of its own for the field's response): 57 s on 16 vCPUs (AMD EPYC).", "Our DFT code, RPA@r²SCAN dielectric matrix at one q-point with its ground state (20 atoms, 2 k-points, 2,336 empty bands, 100 eV screening cutoff): 2.2 min on 16 vCPUs (AMD EPYC).", "Our DFT code, DD-RSH-CAM single point (20 atoms, 24 k-points): 3.8 min on 32 vCPUs (AMD EPYC).", "Our DFT code, DD-RSH-CAM's screened stand-in single point with band energies (20 atoms, 24 k-points, bands at 4 k-points): 5.1 min on 32 vCPUs (AMD EPYC).", "Our DFT code, r²SCAN single point (20 atoms, 24 k-points): 18 s on 4 vCPUs (AMD EPYC).", "Our DFT code, r²SCAN single point (20 atoms, 72 k-points): 14 s on 16 vCPUs (AMD EPYC).", "Our DFT code, r²SCAN single point with band energies, 3 runs (20 atoms, 24 k-points): from 9 s (bands at 15 k-points) to 14 s (bands at 45 k-points) on 16 vCPUs (AMD EPYC), summing to 36 s.", "Our DFT code, HSE06 single point with band energies (20 atoms, 24 k-points, bands at 4 k-points): 4.2 min on 32 vCPUs (AMD EPYC).", "Our DFT code, r²SCAN single point with band energies (20 atoms, 40 k-points, bands at 4 k-points): 11 s on 16 vCPUs (AMD EPYC).", "Our DFT code, r²SCAN DFPT Γ-point phonons, permittivity and Born charges with their ground state (20 atoms, 36 k-points, further k-points of its own for the field's response): 2.2 min on 16 vCPUs (AMD EPYC).", "pydefect, finite-size charge corrections, 21 runs: 2 to 4 s each on 4 vCPUs, summing to 59 s.", "Its runs, timed or not, include those on the perfect crystal, and the semilocal search for the defect's structures."]}}